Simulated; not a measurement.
{"formula": "SrS", "space_group": "Fm-3m", "property": "the optical frequencies, with the atoms that move in each", "method": {"name": "lattice dynamics at Γ, starting from the crystal as relaxed in r²SCAN", "program": "our DFT code", "run_in": "r²SCAN", "as_run": ["Our DFT code calculated the vibrations at Γ by perturbation theory in r²SCAN, for the relaxed crystal."], "in_general": "The harmonic frequencies at the zone centre of the primitive cell are calculated in the ground state's own method and magnetic order, for a metal or an insulator. They leave out the longitudinal shift, anharmonicity and the rest of the zone, so they can't show that a crystal is stable. Against 15 or more crystals' measurements, r²SCAN's and HSE06's highest frequency was typically 2 or 3% off, more if soft. Our DFT code gives the force constants, or VASP the forces on displaced atoms, from which our own scripts take them. The scripts impose the crystal's symmetry and the acoustic sum rule, and find the modes."}, "notes": ["Our DFT code calculated the vibrations at Γ by perturbation theory in r²SCAN, for the relaxed crystal."], "structure": {"cell": {"a": 6.043}, "sites": [["Sr", "4a", 0, 0, 0], ["S", "4b", 0.5, 0.5, 0.5]], "relaxed_in": "r²SCAN", "starting_structure": "a measured one from the Crystallography Open Database"}, "values": {"lowest_optical_vibration_at_Γ_in_cm⁻¹": 184, "highest_vibration_at_Γ_without_the_longitudinal_shift_in_cm⁻¹": 184}, "notes_on_the_results": {"notes": ["Optical vibrations at Γ in cm⁻¹: 184 (×3). Its kinetic energy is 73% S and 27% Sr. In a polar crystal these are the transverse frequencies.", "Each element's frequency in cm⁻¹, if one of its atoms moved in every primitive cell, all in step, with the other atoms held, as a root mean square over sites and directions: Sr 95 and S 158. The root mean square of all the frequencies at Γ, with the three acoustic ones as zero, is 130 cm⁻¹."]}, "run_times": {"this_calculation": ["Our DFT code, r²SCAN DFPT Γ-point phonons with their ground state (2 atoms, 6×6×6 k-mesh): 10 s on 4 vCPUs (Intel Xeon)."]}}